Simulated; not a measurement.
{"formula": "SrCa2Ag", "space_group": "Cmcm", "property": "surface energy and work function", "of": {"face": "(1 0 0)", "termination": "SrCa2Ag, with SrCa2Ag at 2.21 Å beneath it as cut"}, "method": {"name": "r²SCAN on a slab", "program": "dft", "known_error": "In our r²SCAN tests on four faces of Fe and Ni, work functions were 0.25 to 1.0 eV too low, and Fe's mean surface energy matched measurement; other magnets' are untested."}, "notes": ["The slab was started in the crystal's magnetic order, and no other was tried at the face.", "The surface stress is rough: in our test on one face of a metal, it went from 0.8 to 1.9 N/m with the mesh and the thickness.", "The cut breaks 12.0 Sr–Ca (3.99 to 4.09 Å), 6.0 Ca–Ag (3.17 Å), 3.0 Ca–Ca (3.72 Å) and 3.0 Sr–Ag (3.35 Å) bonds per nm², for the two new faces together.", "The slab is bare and stoichiometric. A learned potential (PET-OMat) chose its cut and starting positions, from which r²SCAN relaxed it. A reconstruction may have been missed, and no other thickness was tried."], "caution": "The crystal's structure or ground state is in some doubt; see the notes after the results.", "values": {"surface_energy_J_per_m2": 0.53, "work_function_eV": 2.76, "tensile_surface_stress_averaged_over_directions_N_per_m": 0.6, "outer_atoms_move_out_from_slab_middle_A": {"Sr": -0.03, "Ca": 0.01, "Ag": -0.28}}, "structure": {"cell": {"a": 4.431, "b": 13.34, "c": 10.012}, "sites": [["Sr", "4c", 0, 0.068, 0.25], ["Ca", "8f", 0, 0.3514, 0.0629], ["Ag", "4c", 0, 0.7563, 0.25]], "relaxed_in": "r²SCAN", "starting_structure": "a calculated one from the Alexandria database", "slab": {"atoms": 40, "thickness_A": 11.1, "surface_cell": {"a": 10.01, "b": 13.34, "gamma": 90.0}}}, "ground_state": {"method": "r²SCAN", "program": "dft", "energy_above_hull_meV_per_atom": 14, "magnetic_order": "ferromagnetic", "kind_of_order_is_decided_in_this_method": false}, "notes_on_the_results": {"notes": ["The remaining notes are on the crystal's structure and ground state.", "The magnetic order is undecided, since the lowest states are too close to rank with confidence. DFT often gives a metal weak moments that the real one lacks, so this one's may not be real."]}, "run_times": {"this_property": ["The learned potential PET-OMat, first guess at the structure, which DFT may not use (8 atoms): 9 s on 4 vCPUs (AMD EPYC).", "The learned potential PET-OMat, screening and relaxations of candidate slabs, 3 runs (at most 96 atoms): from 27 s (1 face) to 3.4 min (13 faces) on 16 vCPUs, summing to 4.3 min.", "r²SCAN relaxation in a fixed cell, 3 runs (spin-polarised, cell with vacuum, 4 steps): from 71 s (16 atoms, 36 k-points) to 4.5 min (40 atoms, 12 k-points) on 16 vCPUs (AMD EPYC), summing to 8.7 min.", "r²SCAN single point, 6 runs (spin-polarised): from 88 s (8 atoms, 900 k-points) to 5.1 min (40 atoms, 30 k-points, cell with vacuum) on 16 vCPUs (AMD EPYC), summing to 17 min.", "Together these used 8.0 vCPU-hours.", "These runs were for 3 cuts of its faces together."]}}